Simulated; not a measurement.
{"formula": "NaGe3P3", "space_group": "Pmc2_1", "property": "relaxed structure and ground state", "method": {"name": "MS2", "program": "VASP 6.6.1", "in_general": "The crystal is relaxed with density functional theory in VASP, a plane-wave PAW code, using MS2, a meta-GGA functional, with spin. DFT starts from a learned potential's guess (PET-MAD or PET-OMat) where that lies near the starting structure, and from the starting structure too where the guess goes far. A few collinear magnetic orders are tried wherever a moment survives, and the relaxation keeps the starting symmetry unless such an order lowers it. All this is at 0 K, for perfectly ordered crystals, without zero-point energy, spin–orbit coupling, a Hubbard U or long-range dispersion forces. VASP gives the energies, forces and stresses, and our own optimiser moves the atoms and the cell, with the stress corrected for the finite cutoff. In our tests, runs on one structure settled in states up to 0.17 eV per atom apart, and volumes were up to 8% too small."}, "structure": {"cell": {"a": 3.604, "b": 8.419, "c": 10.368}, "sites": [["Na", "2a", 0, 0.1349, 0], ["Ge", "2a", 0, 0.2053, 0.285], ["Ge", "2a", 0, 0.5049, 0.8504], ["Ge", "2b", 0.5, 0.3171, 0.5857], ["P", "2a", 0, 0.2747, 0.7224], ["P", "2b", 0.5, 0.1295, 0.423], ["P", "2b", 0.5, 0.436, 0.9871]], "relaxed_in": "MS2", "starting_structure": "a measured one from the Crystallography Open Database", "before_relaxation": {"space_group": "Pmc2_1", "cell": {"a": 3.628, "b": 8.407, "c": 10.332}, "sites": [["Na", "2a", 0, 0.13, 0], ["Ge", "2a", 0, 0.2058, 0.277], ["Ge", "2a", 0, 0.4969, 0.8549], ["Ge", "2b", 0.5, 0.3148, 0.588], ["P", "2a", 0, 0.2654, 0.7242], ["P", "2b", 0.5, 0.1288, 0.423], ["P", "2b", 0.5, 0.4323, 0.9948]]}}, "values": {"volume_Å3_per_atom": 22.47, "density_g_per_cm3": 3.52, "formation_energy_eV_per_atom": -0.204, "band_gap_eV": 1.55, "least_direct_gap_eV": 1.84, "magnetic_order": "none"}, "measured": ["Measured at 93 K: a = 3.628 Å, b = 8.407 Å and c = 10.332 Å (Feng et al., Dalton Transactions, 2011; COD 7017702). The relaxed volume is 0.2% smaller. In the measured cell, the relaxed fractional coordinates put every atom within 0.10 Å of its measured place. One Ge atom's nearest Ge in the measured crystal lies at 2.63 Å, and in the relaxed one those two lie 2.53 Å apart. Either the calculation or the measurement may be at fault, since published coordinates are often much less sure than the cell."], "notes_on_the_results": {"notes": ["Relaxed NaGe₃P₃: space group Pmc2_1, 14 atoms in the primitive cell, 22.47 Å³ per atom, 3.52 g/cm³", "Neighbours: Na has 5 P (2 at 2.97 and 3 at 3.11 Å) and 1 Ge at 3.01 Å. Ge1 has 2 P at 2.39 Å, 1 Ge at 2.53 Å and 1 Na at 3.01 Å. Ge2 has 3 P (1 at 2.35 and 2 at 2.36 Å) and 1 Ge at 2.53 Å [GeP₃, with angles of 98 and 99°]. Ge3 has 4 P (1 at 2.31 and 3 at 2.32 Å) [GeP₄ tetrahedron, angles 102 to 114°]. P1 has 3 Ge (2 at 2.32 and 1 at 2.35 Å) and 1 Na at 3.11 Å. P2 and P3 have 3 Ge at 2.31 to 2.39 Å and 2 Na at 2.97 to 3.11 Å. The shortest Na–Na distance is 3.60 Å.", "Formation energy: −0.204 eV per atom, from bcc Na (space group Im-3m), Ge (space group Fd-3m) and black P (space group Cmce; measured enthalpies usually start from red P or else from white P, which lies higher).", "Magnetism: no moments survive from a start with parallel spins.", "Band gap (MS2): 1.55 eV, indirect, from the zone-boundary point k = (0, 0.5, 0) to the zone-boundary point k = (0.5, 0, 0). The least direct gap is 1.84 eV, at a point near k = (0, 0, 0.44). Here k is in the reciprocal axes of the conventional cell."]}, "run_times": {"this_calculation": ["VASP, MS2 single point (14 atoms, 16 k-points, spin-polarised, light settings): 3.5 min on 4 vCPUs (Intel Xeon).", "VASP, MS2 single point (14 atoms, 72 k-points): 4.0 min on 16 vCPUs (AMD EPYC).", "The learned potential PET-OMat, finite-difference Hessian to precondition DFT's relaxation (14 atoms): 9 s on 4 vCPUs (AMD EPYC).", "VASP, MS2 relaxation (14 atoms, 16 k-points, 4 steps): 9.4 min on 16 vCPUs (AMD EPYC).", "VASP, MS2 single point with band energies (14 atoms, 32 k-points, bands at 105 k-points): 10 min on 16 vCPUs (AMD EPYC).", "Together these used 6.6 vCPU-hours."]}}